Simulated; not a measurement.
{"formula": "Y2W2O9", "space_group": "P-1", "property": "orbital make-up of the electronic states", "method": {"name": "r²SCAN, with Löwdin's projections of the states", "program": "our DFT code", "known_error": "In our tests on 61 crystals, our DFT code and VASP agreed within 0.05 eV on a centre and 1 point on a share nine times in ten, but another choice of orbitals often changes a share by 10 to 60% of itself, and typically moves a centre by 0.1 eV, or by 0.3 for an early metal's d and 0.7 for a metal's p."}, "notes": ["Our DFT code projects the states on free atoms' orbitals, made orthogonal by Löwdin's method, and our own script averages over energy, so counts and shares are approximate.", "A shell's centre is the mean energy of the middle 80% of its filled states, over all its element's atoms, and its marks are the means around their 10% and 90% points. Its count includes its share of the bonds, so a formally empty shell has one too.", "What a shell has below the lowest energy that is counted, as in the 2s bands of N, O and F, is left out, so its count can be short.", "Energies are from the valence-band top, and states are counted down to −12 eV. A shell may have gaps between its marks, so its centre is a mean and needn't be a level. Weight in a distant band can pull a mark far out, and the centre too.", "The shares of the highest filled and the lowest empty state are means over any states that are degenerate with them. Those within 0.3 eV can differ, since a flatter band nearby can outweigh that state.", "The rest of the states lies in shells that aren't named, such as most elements' outer s, or in no orbital, as between the atoms. Most metals' empty p shells aren't projected on, so their neighbours' counts and shares take in part of that weight.", "The d shell of Y is wide enough to take in part of the neighbours' states, so its weight in the filled states can be too high.", "These states are calculated without spin–orbit coupling, which would split W 5d.", "The remaining notes are on the crystal's structure and ground state.", "In a wide-gap oxide of Ti, V, Nb, Ta, Mo or W, the gap in r²SCAN is typically 0 to 15% below the measured edge of absorption, by our tests."], "caution": "The crystal's structure or ground state is in some doubt; see the notes after the results.", "structure": {"cell": {"a": 6.655, "b": 7.011, "c": 7.319, "alpha": 71.07, "beta": 84.46, "gamma": 82.77}, "sites": [["Y", "2i", 0.115, 0.2855, 0.3795], ["Y", "2i", 0.3508, 0.7381, 0.8445], ["W", "2i", 0.227, 0.2655, 0.9451], ["W", "2i", 0.3416, 0.7933, 0.3661], ["O", "2i", 0.0047, 0.7573, 0.9058], ["O", "2i", 0.1342, 0.6451, 0.3753], ["O", "2i", 0.1736, 0.4913, 0.7473], ["O", "2i", 0.1847, 0.9096, 0.5441], ["O", "2i", 0.2349, 0.0583, 0.8519], ["O", "2i", 0.3172, 0.4303, 0.0895], ["O", "2i", 0.3516, 0.0687, 0.2201], ["O", "2i", 0.4585, 0.303, 0.4685], ["O", "2i", 0.4645, 0.741, 0.1412]], "relaxed_in": "r²SCAN", "starting_structure": "a calculated one from the Materials Project"}, "values": {"filled_shells": {"Y 4d": {"electrons_per_atom": 1.1, "centre_eV": -3.0, "lower_mark_eV": -5.1, "upper_mark_eV": -0.9}, "W 5d": {"electrons_per_atom": 3.1, "centre_eV": -4.31, "lower_mark_eV": -5.4, "upper_mark_eV": -2.3}, "O 2p": {"electrons_per_atom": 4.8, "centre_eV": -2.41, "lower_mark_eV": -4.9, "upper_mark_eV": -0.6}}, "shares_within_0.3_eV_of_the_valence_band_top_percent": {"O 2p": 95, "W 5d": 2, "Y 4d": 1, "the rest": 2}, "shares_within_0.3_eV_of_the_conduction_band_bottom_percent": {"W 5d": 65, "O 2p": 25, "Y 4d": 5, "the rest": 4}, "shares_of_the_highest_filled_state_percent": {"O 2p": 97, "W 5d": 1, "Y 4d": 1, "the rest": 1}, "shares_of_the_lowest_empty_state_percent": {"W 5d": 66, "O 2p": 24, "Y 4d": 5, "the rest": 5}}, "ground_state": {"method": "r²SCAN", "program": "our DFT code", "energy_above_hull_meV_per_atom": 42, "magnetic_order": "none"}, "notes_on_the_results": {"notes": ["The remaining notes are on the crystal's structure and ground state.", "Learned potentials relaxed some other structures of this formula and put them higher, and DFT didn't calculate them, so one may still be lower."]}, "run_times": {"this_property": ["Our DFT code, r²SCAN single point with density of states (26 atoms, 4×4×4 k-mesh, 648-point k-mesh for the density of states): 1.8 min on 16 vCPUs (AMD EPYC)."]}}